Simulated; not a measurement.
{"material": "Pb(111) on CoSi₂(111) (fluorite structure)", "family": "metal films on silicides and a germanide", "design": {"metal": "Pb(111)", "substrate": "CoSi2(111)"}, "interface": "Pb(111) on CoSi₂(111) (fluorite structure)", "metal_structure": "fcc", "model": "A clean film on a clean face, at 0 K. It is strained to a common cell with at least six of its atoms to a layer, and never to a smaller one or a multiple of that, even where the two lattices match, so it usually meets the face at many different sites. The work of adhesion is the work to part them, or twice the metal's surface energy if that is less. The contact angle follows from it by the Young–Dupré equation.", "method": "r²SCAN+rVV10 with PAW at 450 eV, in the DFT code. The learned potential PET-MAD searched for the face's reconstruction and the film's placing, and DFT relaxed the lowest that it found, with the ceramic's lower half held and the film's outer layers rigid. There is no dipole correction. Each material's crystal and surface energy, and an insulator's band edges, were calculated once beforehand, and aren't among this design's timed runs.", "check_against_measurements": {"summary": "No measurement of wetting was found for these crystals, so the values are unchecked. On insulating oxides and halides, the same method's changes were 0.73 J/m² off, against 0.84 for predicting none.", "properties": {}}, "known_limit": "The work to part is the strained film's, while the metal's surface energy is the unstrained one. The contact angle, the cap on the work of adhesion and any interface energy therefore mix the two, and may be biased where the strain changes the film's area by over 5%, as it does in this cell. The size of that bias wasn't calculated.", "caution": "Some of these results are doubtful; see the notes after them.", "work_of_adhesion_J_per_m2": 0.93, "work_to_part_J_per_m2": 1.67, "work_to_part_before_sides_relax_J_per_m2": 2.29, "work_to_part_by_PET_MAD_J_per_m2": 1.23, "given_back_as_sides_relax_J_per_m2": {"film": 0.59, "ceramic": 0.03}, "contact_angle_degrees": 0, "metal_surface_energy_J_per_m2": 0.47, "ceramic_surface_energy_mean_of_both_faces_J_per_m2": 1.98, "first_layer_above_highest_ceramic_atom_angstrom": 2.67, "first_layer_to_nearest_ceramic_atom": {"Pb–Si": {"least_angstrom": 2.89, "mean_angstrom": 3.4, "film_atoms": 9, "film_atoms_near_the_least": 7, "near_means_within_angstrom": 0.35}, "Pb–Co": {"least_angstrom": 2.77, "mean_angstrom": 3.39, "film_atoms": 9, "film_atoms_near_the_least": 7, "near_means_within_angstrom": 0.35}}, "in_the_top_angstrom_of_a_cell_of_the_bare_face": "1 Si and 1 Co", "area_angstrom2": 85.4, "film_principal_strains": [-0.0551, -0.0551], "angle_as_laid_between_film_shortest_in_plane_bond_and_face_shortest_repeat_degrees": 19.1, "k_mesh": [3, 3, 1], "crystals": ["CoSi₂ is indexed in Fm-3m, with a = 5.308 Å, as DFT relaxed it. It started from the Crystallography Open Database's entry 1008148, which PET-MAD relaxed first."], "structure_relaxed_by_PET_MAD": {"cell_angstrom": [[-1.877, 9.751, 0.0], [-7.506, -6.501, 0.0], [0.0, 0.0, 31.291]], "elements": ["Si", "Si", "Si", "Si", "Si", "Si", "Si", "Co", "Co", "Co", "Co", "Co", "Co", "Co", "Si", "Si", "Si", "Si", "Si", "Si", "Si", "Si", "Si", "Si", "Si", "Si", "Si", "Si", "Co", "Co", "Co", "Co", "Co", "Co", "Co", "Si", "Si", "Si", "Si", "Si", "Si", "Si", "Si", "Si", "Si", "Si", "Si", "Si", "Si", "Co", "Co", "Co", "Co", "Co", "Co", "Co", "Si", "Si", "Si", "Si", "Si", "Si", "Si", "Pb", "Pb", "Pb", "Pb", "Pb", "Pb", "Pb", "Pb", "Pb", "Pb", "Pb", "Pb", "Pb", "Pb", "Pb", "Pb", "Pb", "Pb", "Pb", "Pb", "Pb", "Pb", "Pb", "Pb", "Pb", "Pb", "Pb", "Pb", "Pb", "Pb", "Pb", "Pb", "Pb", "Pb", "Pb", "Pb"], "positions_angstrom": [[-3.748, 2.173, 5.5], [-1.872, 5.423, 5.5], [-7.501, 2.173, 5.5], [-1.872, -1.078, 5.5], [-7.501, -4.328, 5.5], [-5.625, -1.078, 5.5], [-5.625, 5.423, 5.5], [-5.623, 1.09, 6.154], [-3.746, 4.341, 6.154], [-1.869, 7.591, 6.154], [-3.746, -2.16, 6.154], [-1.869, 1.09, 6.154], [-7.499, -2.16, 6.154], [-7.499, 4.341, 6.154], [-7.498, 0.007, 6.939], [-5.622, 3.257, 6.939], [-3.745, 6.508, 6.939], [-5.622, -3.243, 6.939], [-3.745, 0.007, 6.939], [-1.869, 3.257, 6.939], [-7.498, -6.494, 6.939], [-5.63, 1.084, 8.44], [-3.753, 4.334, 8.44], [-1.876, 7.584, 8.44], [-3.753, -2.167, 8.44], [-1.876, 1.084, 8.44], [-7.506, -2.167, 8.44], [-7.506, 4.334, 8.44], [-7.506, 0.0, 9.237], [-5.63, 3.25, 9.237], [-3.753, 6.501, 9.237], [-5.63, -3.25, 9.237], [-3.753, 0.0, 9.237], [-1.877, 3.25, 9.237], [0.0, 0.0, 9.237], [-3.752, 2.167, 10.018], [-1.876, 5.418, 10.011], [-7.504, 2.169, 10.023], [-1.874, -1.083, 10.02], [-7.503, -4.334, 10.014], [-5.627, -1.082, 10.013], [-5.628, 5.418, 10.018], [-7.503, 0.006, 11.523], [-5.629, 3.244, 11.528], [-3.756, 6.498, 11.526], [-5.621, -3.259, 11.521], [-3.744, -0.003, 11.523], [-1.876, 3.241, 11.519], [-1.869, 9.741, 11.529], [-3.75, 2.162, 12.338], [-1.879, 5.415, 12.321], [-7.502, 2.165, 12.362], [-1.873, -1.089, 12.346], [-7.499, -4.346, 12.327], [-5.624, -1.086, 12.326], [-5.63, 5.409, 12.342], [-5.61, 1.079, 12.954], [-3.758, 4.322, 12.95], [-1.883, 7.571, 12.959], [-3.757, -2.162, 12.96], [-1.865, 1.08, 12.959], [-7.5, -2.164, 12.91], [-7.504, 4.333, 12.972], [-13.593, 1.229, 17.991], [-9.362, 5.59, 15.085], [-14.952, 6.492, 17.74], [-11.301, 2.132, 15.146], [-9.391, 11.737, 15.141], [-15.134, 2.226, 15.13], [-15.023, 8.748, 15.121], [-11.296, 8.452, 15.08], [-12.972, 5.343, 15.135], [-16.389, 1.85, 19.819], [-11.002, 5.722, 19.875], [-14.807, -1.138, 19.788], [-13.849, 4.044, 19.7], [-9.202, 3.644, 17.736], [-16.894, 5.171, 20.083], [-11.127, 2.119, 19.911], [-11.125, 9.928, 17.964], [-13.284, 8.397, 19.746], [-10.036, 9.566, 22.931], [-12.538, 7.4, 22.931], [-9.411, 6.316, 22.931], [-15.04, 5.233, 22.931], [-11.913, 4.149, 22.931], [-8.785, 3.066, 22.931], [-14.415, 1.982, 22.931], [-11.287, 0.899, 22.931], [-13.789, -1.268, 22.931], [-15.04, 0.177, 25.791], [-10.036, 4.51, 25.791], [-16.292, 6.677, 25.791], [-12.538, 2.344, 25.791], [-11.287, 11.011, 25.791], [-15.666, 3.427, 25.791], [-13.789, 8.844, 25.791], [-10.662, 7.761, 25.791], [-13.164, 5.594, 25.791]]}, "structure_relaxed_by_DFT": {"cell_angstrom": [[-1.877, 9.751, 0.0], [-7.506, -6.501, 0.0], [0.0, 0.0, 31.291]], "elements": ["Si", "Si", "Si", "Si", "Si", "Si", "Si", "Co", "Co", "Co", "Co", "Co", "Co", "Co", "Si", "Si", "Si", "Si", "Si", "Si", "Si", "Si", "Si", "Si", "Si", "Si", "Si", "Si", "Co", "Co", "Co", "Co", "Co", "Co", "Co", "Si", "Si", "Si", "Si", "Si", "Si", "Si", "Si", "Si", "Si", "Si", "Si", "Si", "Si", "Co", "Co", "Co", "Co", "Co", "Co", "Co", "Si", "Si", "Si", "Si", "Si", "Si", "Si", "Pb", "Pb", "Pb", "Pb", "Pb", "Pb", "Pb", "Pb", "Pb", "Pb", "Pb", "Pb", "Pb", "Pb", "Pb", "Pb", "Pb", "Pb", "Pb", "Pb", "Pb", "Pb", "Pb", "Pb", "Pb", "Pb", "Pb", "Pb", "Pb", "Pb", "Pb", "Pb", "Pb", "Pb", "Pb", "Pb"], "positions_angstrom": [[-3.748, 2.173, 5.5], [-1.872, 5.423, 5.5], [-7.501, 2.173, 5.5], [-1.872, -1.078, 5.5], [-7.501, -4.328, 5.5], [-5.625, -1.078, 5.5], [-5.625, 5.423, 5.5], [-5.623, 1.09, 6.154], [-3.746, 4.341, 6.154], [-1.869, 7.591, 6.154], [-3.746, -2.16, 6.154], [-1.869, 1.09, 6.154], [-7.499, -2.16, 6.154], [-7.499, 4.341, 6.154], [-7.498, 0.007, 6.939], [-5.622, 3.257, 6.939], [-3.745, 6.508, 6.939], [-5.622, -3.243, 6.939], [-3.745, 0.007, 6.939], [-1.869, 3.257, 6.939], [-7.498, -6.494, 6.939], [-5.63, 1.084, 8.44], [-3.753, 4.334, 8.44], [-1.876, 7.584, 8.44], [-3.753, -2.167, 8.44], [-1.876, 1.084, 8.44], [-7.506, -2.167, 8.44], [-7.506, 4.334, 8.44], [-7.506, 0.0, 9.237], [-5.63, 3.25, 9.237], [-3.753, 6.501, 9.237], [-5.63, -3.25, 9.237], [-3.753, 0.0, 9.237], [-1.877, 3.25, 9.237], [0.0, 0.0, 9.237], [-3.751, 2.167, 10.038], [-1.877, 5.418, 10.034], [-7.506, 2.168, 10.046], [-1.876, -1.085, 10.038], [-7.506, -4.334, 10.038], [-5.628, -1.082, 10.03], [-5.631, 5.417, 10.04], [-7.513, 0.017, 11.51], [-5.637, 3.249, 11.514], [-3.761, 6.496, 11.515], [-5.628, -3.256, 11.507], [-3.743, 0.004, 11.507], [-1.879, 3.25, 11.506], [-1.87, 9.743, 11.518], [-3.748, 2.17, 12.361], [-1.885, 5.42, 12.348], [-7.505, 2.171, 12.395], [-1.873, -1.088, 12.36], [-7.503, -4.338, 12.359], [-5.63, -1.073, 12.337], [-5.638, 5.411, 12.368], [-5.603, 1.085, 12.955], [-3.771, 4.324, 12.97], [-1.887, 7.575, 12.992], [-3.77, -2.158, 12.957], [-1.857, 1.073, 12.96], [-7.5, -2.147, 12.913], [-7.515, 4.333, 12.997], [-13.593, 1.14, 17.968], [-9.308, 5.731, 15.113], [-14.665, 6.52, 17.614], [-11.36, 2.118, 15.149], [-9.338, 11.672, 15.148], [-15.089, 2.259, 15.153], [-15.108, 8.759, 15.139], [-11.343, 8.404, 15.102], [-12.89, 5.257, 15.159], [-16.355, 1.846, 19.68], [-11.282, 6.047, 19.49], [-15.189, -1.23, 19.657], [-13.833, 3.995, 19.57], [-9.286, 3.525, 17.398], [-16.828, 5.198, 19.785], [-11.024, 2.36, 19.8], [-11.217, 9.76, 17.985], [-13.638, 8.682, 19.742], [-10.001, 9.554, 22.682], [-12.503, 7.387, 22.682], [-9.375, 6.303, 22.682], [-15.005, 5.22, 22.682], [-11.878, 4.136, 22.682], [-8.75, 3.053, 22.682], [-14.38, 1.97, 22.682], [-11.252, 0.886, 22.682], [-13.754, -1.281, 22.682], [-15.005, 0.164, 25.542], [-10.001, 4.498, 25.542], [-16.256, 6.664, 25.542], [-12.503, 2.331, 25.542], [-11.252, 10.998, 25.542], [-15.631, 3.414, 25.542], [-13.754, 8.831, 25.542], [-10.626, 7.748, 25.542], [-13.129, 5.581, 25.542]]}, "work_of_adhesion_is_capped": "The calculated work to part is larger than the metal's own work of cohesion, so the work of adhesion is the latter. The work to part is the interface's, and a margin of under about 0.1 J/m² doesn't settle which would break first.", "notes_on_the_results": {"warnings": ["The first layer's atoms have moved sideways against one another by 1.2 Å in rms, so that layer has turned or rearranged under the rest of the film, and the results are for that structure. In PET-MAD this placing takes 1.23 J/m² to part, against a median of 1.19 for all 16.", "The first layer has been pulled out of shape. For 3 of its 9 Pb, the nearest atom of the film's other layers is 4.58 to 4.71 Å away, against 3.44 Å as it was laid. Parting the film just behind that layer wasn't calculated.", "Relaxed from where they part, the two sides would give 1.76 J/m². The work to part is less, since a side lies lower when it's relaxed as it was first made.", "In every placing that PET-MAD tried, some atom left its layer, so this interface is not abrupt."]}, "run_times": ["search of a film's placings with PET-MAD (99 atoms): 129 s on 16 vCPUs (AMD EPYC).", "r²SCAN+rVV10 relaxation of a slab, 6 runs (36 to 99 atoms): 60 to 761 s each on 16 vCPUs (AMD EPYC, Intel Xeon)."]}